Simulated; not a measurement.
{"material": "amorphous Hf₀.₈Zr₀.₂O₂ on 4H-SiC", "family": "amorphous insulators on GaN and silicon carbide", "design": {"channel": "4H-SiC", "host": "Hf", "guest": "Zr", "share": 0.2, "nitrogen": 0}, "what": "one cell of amorphous Hf₀.₈Zr₀.₂O₂", "formula": "Hf28Zr7O70", "method": "Quenched from the melt with the learned potential PET-MAD, which also gave the vibrations, and relaxed with its cell in r²SCAN (our DFT code). The gap with vibrations is from one snapshot, so its difference from the gap at rest is noisy. A gap is at Γ. It passes over one filled level for every 20 anions, and up to as many empty ones that are spread over fewer than ten atoms. The optical permittivity is from r²SCAN in VASP.", "check_against_measurements": {"summary": "Barriers for holes were compared with 18 photoemission values from three groups, mostly of simple oxides on GaN. A change of insulator within one group's values was 0.63 eV off, against 1.03 eV for predicting no change, but among the metal oxides alone it was hardly better than predicting no change. Barriers for electrons failed the same check (1.6 eV off, no better than no change), and oxynitrides, the interface's own dipole and the other properties are unchecked.", "properties": {"barrier for holes": {"bar": "missed, with an error in a change of 0.63 eV, where 0.5 was allowed and predicting no change gives 1.03", "least_change_taken_as_resolved": "0.65 eV"}}, "failed": {"barrier for electrons": "an error in a change of 1.63 eV, against a bar of 0.50 and 1.60 for predicting no change"}}, "known_limit": "Against 12 measured cases on GaN and SiC, ten of this method's conduction edges were within about 0.8 eV, as often high as low. MgO's was about 3 eV too low, and that of an oxide of Al and Ti 1.5 eV too high. So a change in the barrier for electrons between insulators was no better than predicting none.", "caveats": ["By our own rule, a cell is partly crystallised if its cations' strongest Bragg peak is over half a perfect crystal's. Glassy ones have 0.15 to 0.4 of it, and some lie between.", "The hybrid's gaps of these glasses can miss those of real films by about 2 eV either way. Silica's is 9.9 eV against a measured 8.9 (Afanas'ev and Stesmans, 2000), and MgO's barriers on GaN are 2.3 eV for holes and 0.1 for electrons, against a measured 1.2 and 2.8 (Supardan and colleagues, 2019)."], "quench_ps": 13.8, "partly_crystallised": false, "density_g_cm3": 8.047, "optical_permittivity_zz": 4.132, "gap_ev": {"r2scan": 4.626, "hse06": 5.725, "dielectric_dependent_pbe0": 6.413, "dielectric_dependent_pbe0_with_vibrations": 6.356}, "cations": {"Hf": {"anions_around": 6.286, "median_bond_angstrom": 2.097}, "Zr": {"anions_around": 6.429, "median_bond_angstrom": 2.116}}, "largest_force_left_ev_angstrom": 0.041, "structure_from_learned_potential": {"lattice_angstrom": [[11.204, 0.0, 0.0], [0.0, 11.204, 0.0], [0.0, 0.0, 11.204]], "sites_fractional": [["Hf", 0.1421, 0.0033, 0.9838], ["O", 0.8074, 0.1405, 0.4867], ["O", 0.6624, 0.6338, 0.633], ["Hf", 0.1462, 0.8456, 0.3908], ["O", 0.2318, 0.0162, 0.3702], ["O", 0.8533, 0.7356, 0.09], ["O", 0.2715, 0.9348, 0.8723], ["O", 0.3773, 0.6744, 0.058], ["O", 0.8125, 0.955, 0.6527], ["O", 0.7722, 0.9234, 0.0007], ["O", 0.1463, 0.5893, 0.1621], ["O", 0.5455, 0.3087, 0.9854], ["O", 0.2497, 0.2488, 0.5305], ["O", 0.6574, 0.1081, 0.1454], ["Zr", 0.3377, 0.3416, 0.6499], ["Hf", 0.7902, 0.5902, 0.1755], ["Zr", 0.7663, 0.4819, 0.6908], ["O", 0.6095, 0.1661, 0.3629], ["Hf", 0.3024, 0.8737, 0.6973], ["Hf", 0.0915, 0.4693, 0.0453], ["O", 0.6228, 0.3911, 0.3382], ["Hf", 0.7569, 0.0986, 0.9968], ["Hf", 0.9711, 0.7105, 0.9288], ["O", 0.4571, 0.3316, 0.4855], ["O", 0.015, 0.3188, 0.9665], ["O", 0.3433, 0.7079, 0.7816], ["O", 0.0001, 0.4462, 0.455], ["Hf", 0.3799, 0.3078, 0.0529], ["O", 0.0725, 0.6729, 0.4166], ["O", 0.7387, 0.6289, 0.3509], ["O", 0.9053, 0.3941, 0.7763], ["O", 0.7805, 0.3806, 0.5393], ["Hf", 0.2993, 0.084, 0.2176], ["Hf", 0.9248, 0.2809, 0.4712], ["O", 0.2575, 0.4237, 0.9953], ["Zr", 0.4037, 0.8112, 0.1739], ["O", 0.1455, 0.1261, 0.1276], ["O", 0.0386, 0.179, 0.363], ["O", 0.7148, 0.4391, 0.1043], ["Hf", 0.6272, 0.2816, 0.5065], ["Hf", 0.1105, 0.5124, 0.3144], ["O", 0.2215, 0.015, 0.6389], ["Hf", 0.8375, 0.3767, 0.9531], ["Hf", 0.5907, 0.2691, 0.8082], ["Hf", 0.906, 0.897, 0.151], ["Zr", 0.6938, 0.2781, 0.218], ["O", 0.1887, 0.355, 0.7499], ["Hf", 0.8239, 0.7706, 0.6957], ["O", 0.9325, 0.5554, 0.2713], ["O", 0.4285, 0.4899, 0.8565], ["Zr", 0.5662, 0.5133, 0.9967], ["Hf", 0.9033, 0.6145, 0.4473], ["Hf", 0.8528, 0.9697, 0.4778], ["Hf", 0.1493, 0.1097, 0.5133], ["O", 0.469, 0.7413, 0.5734], ["O", 0.4937, 0.5968, 0.3954], ["O", 0.4577, 0.9563, 0.7309], ["O", 0.0177, 0.2066, 0.6108], ["O", 0.9171, 0.5319, 0.02], ["O", 0.4192, 0.2399, 0.7742], ["O", 0.1197, 0.6068, 0.9148], ["O", 0.5642, 0.6557, 0.8738], ["O", 0.9289, 0.0635, 0.0912], ["O", 0.8031, 0.6779, 0.8596], ["O", 0.5904, 0.3987, 0.6696], ["O", 0.5626, 0.8121, 0.2971], ["O", 0.6892, 0.4451, 0.8646], ["O", 0.0285, 0.9533, 0.4879], ["Hf", 0.0467, 0.2669, 0.784], ["O", 0.0332, 0.8633, 0.0059], ["O", 0.796, 0.9464, 0.2949], ["O", 0.2346, 0.7851, 0.5514], ["O", 0.5151, 0.8764, 0.012], ["O", 0.4618, 0.4512, 0.1433], ["O", 0.8493, 0.2839, 0.2988], ["O", 0.8292, 0.2515, 0.0854], ["O", 0.3609, 0.5269, 0.6149], ["O", 0.6321, 0.9314, 0.4928], ["O", 0.0827, 0.3675, 0.1999], ["O", 0.6691, 0.8458, 0.7786], ["O", 0.3602, 0.128, 0.0208], ["O", 0.8185, 0.7792, 0.5004], ["O", 0.6013, 0.0804, 0.8755], ["Hf", 0.3013, 0.6028, 0.9203], ["Hf", 0.3367, 0.6515, 0.4772], ["O", 0.0364, 0.8617, 0.2569], ["O", 0.279, 0.5017, 0.3806], ["O", 0.3629, 0.2593, 0.2275], ["O", 0.6212, 0.1654, 0.6485], ["Hf", 0.6715, 0.7789, 0.9533], ["O", 0.8882, 0.6004, 0.627], ["Hf", 0.6188, 0.7306, 0.4474], ["Hf", 0.9922, 0.2117, 0.1888], ["Zr", 0.6155, 0.9975, 0.3029], ["Hf", 0.6299, 0.9871, 0.6711], ["O", 0.3035, 0.7628, 0.3237], ["O", 0.9805, 0.7897, 0.7722], ["O", 0.6358, 0.6563, 0.0894], ["O", 0.2723, 0.9242, 0.1185], ["Hf", 0.4408, 0.0041, 0.9165], ["O", 0.7715, 0.2227, 0.8661], ["O", 0.4528, 0.9947, 0.2317], ["Zr", 0.4438, 0.427, 0.3294], ["Hf", 0.4947, 0.6106, 0.7123], ["O", 0.0803, 0.1107, 0.8623]]}, "structure_after_r2scan": {"lattice_angstrom": [[11.583, 0.245, 0.212], [0.245, 11.242, 0.032], [0.212, 0.032, 10.716]], "sites_fractional": [["Hf", 0.13, 0.9978, 0.9857], ["O", 0.8321, 0.1424, 0.4727], ["O", 0.643, 0.6325, 0.6214], ["Hf", 0.145, 0.851, 0.4079], ["O", 0.2163, 0.0155, 0.3464], ["O", 0.8465, 0.7371, 0.0854], ["O", 0.2651, 0.9426, 0.862], ["O", 0.3918, 0.6798, 0.078], ["O", 0.8006, 0.9642, 0.6334], ["O", 0.7821, 0.9317, 0.0018], ["O", 0.1676, 0.5806, 0.1266], ["O", 0.5689, 0.3032, 0.997], ["O", 0.2496, 0.2534, 0.5344], ["O", 0.64, 0.1035, 0.1522], ["Zr", 0.3224, 0.3446, 0.6614], ["Hf", 0.7984, 0.5842, 0.1762], ["Zr", 0.7612, 0.4904, 0.6887], ["O", 0.6254, 0.162, 0.3788], ["Hf", 0.3122, 0.8666, 0.692], ["Hf", 0.0879, 0.4519, 0.0139], ["O", 0.6079, 0.3848, 0.3316], ["Hf", 0.7175, 0.0927, 0.9849], ["Hf", 0.9731, 0.7046, 0.9264], ["O", 0.4496, 0.3343, 0.4964], ["O", 0.0017, 0.2996, 0.9759], ["O", 0.3405, 0.7059, 0.8115], ["O", 0.9987, 0.4537, 0.4391], ["Hf", 0.3946, 0.3121, 0.024], ["O", 0.0935, 0.6695, 0.4118], ["O", 0.7463, 0.6305, 0.3621], ["O", 0.9002, 0.3886, 0.7752], ["O", 0.7761, 0.3798, 0.5386], ["Hf", 0.3053, 0.0954, 0.2038], ["Hf", 0.9261, 0.2878, 0.4592], ["O", 0.2566, 0.4146, 0.9839], ["Zr", 0.4145, 0.8172, 0.1883], ["O", 0.1605, 0.1389, 0.1039], ["O", 0.0496, 0.19, 0.3492], ["O", 0.7225, 0.4328, 0.1114], ["Hf", 0.6188, 0.2976, 0.5083], ["Hf", 0.1158, 0.5185, 0.2945], ["O", 0.2598, 0.0071, 0.5996], ["Hf", 0.8267, 0.3636, 0.9538], ["Hf", 0.5905, 0.2739, 0.8055], ["Hf", 0.9067, 0.8944, 0.1546], ["Zr", 0.6975, 0.2642, 0.2213], ["O", 0.1704, 0.346, 0.7641], ["Hf", 0.8342, 0.785, 0.6927], ["O", 0.9505, 0.5921, 0.2547], ["O", 0.4344, 0.4991, 0.8875], ["Zr", 0.5721, 0.5212, 0.0096], ["Hf", 0.9169, 0.6284, 0.4414], ["Hf", 0.8819, 0.9743, 0.4597], ["Hf", 0.1575, 0.1151, 0.5022], ["O", 0.44, 0.7372, 0.5836], ["O", 0.4771, 0.5926, 0.3961], ["O", 0.4634, 0.9391, 0.7395], ["O", 0.0225, 0.2129, 0.5996], ["O", 0.9151, 0.5209, 0.0147], ["O", 0.4137, 0.2711, 0.8091], ["O", 0.1172, 0.6007, 0.899], ["O", 0.5758, 0.6616, 0.8763], ["O", 0.9707, 0.0473, 0.104], ["O", 0.8098, 0.6773, 0.8545], ["O", 0.5858, 0.4088, 0.6734], ["O", 0.5647, 0.8068, 0.2901], ["O", 0.69, 0.4487, 0.8666], ["O", 0.045, 0.9704, 0.5157], ["Hf", 0.0344, 0.255, 0.7783], ["O", 0.0433, 0.842, 0.0194], ["O", 0.7861, 0.9508, 0.2923], ["O", 0.2151, 0.7734, 0.5703], ["O", 0.5302, 0.8764, 0.0238], ["O", 0.4533, 0.454, 0.1364], ["O", 0.856, 0.2968, 0.2819], ["O", 0.8171, 0.2182, 0.0735], ["O", 0.3475, 0.5235, 0.6327], ["O", 0.6085, 0.9081, 0.5007], ["O", 0.0782, 0.3759, 0.1863], ["O", 0.6821, 0.8548, 0.7852], ["O", 0.3857, 0.1337, 0.0229], ["O", 0.8678, 0.7927, 0.5002], ["O", 0.583, 0.0791, 0.8696], ["Hf", 0.2923, 0.6023, 0.9622], ["Hf", 0.3161, 0.6426, 0.4842], ["O", 0.0038, 0.8738, 0.3025], ["O", 0.2724, 0.4976, 0.3764], ["O", 0.3605, 0.2677, 0.2217], ["O", 0.6085, 0.1687, 0.6436], ["Hf", 0.684, 0.7782, 0.9604], ["O", 0.8768, 0.6045, 0.6259], ["Hf", 0.5934, 0.7104, 0.4495], ["Hf", 0.9985, 0.2135, 0.1694], ["Zr", 0.6081, 0.9916, 0.318], ["Hf", 0.6252, 0.9874, 0.6709], ["O", 0.3018, 0.7716, 0.3342], ["O", 0.9785, 0.8024, 0.774], ["O", 0.648, 0.6531, 0.1005], ["O", 0.2989, 0.9362, 0.0952], ["Hf", 0.4283, 0.9855, 0.9266], ["O", 0.7598, 0.2185, 0.8507], ["O", 0.4457, 0.0, 0.2598], ["Zr", 0.4285, 0.4129, 0.3233], ["Hf", 0.4826, 0.6104, 0.7299], ["O", 0.0692, 0.0954, 0.8517]]}, "run_times": ["r²SCAN and HSE06 on the channel's crystal in our DFT code (8 atoms): 8 s on 16 vCPUs (Intel Xeon).", "melt, quench and vibrations of the glass with PET-MAD, 6 runs (105 atoms): 1,433 to 2,146 s each on 4 vCPUs (AMD EPYC).", "r²SCAN relaxation of the glass in our DFT code, 6 runs (105 atoms): 159 to 619 s each on 16 vCPUs (AMD EPYC, Intel Xeon).", "levels of the glass in our DFT code, once with HSE06 and twice with dielectric-dependent PBE0, 6 runs (105 atoms): 418 to 557 s each on 16 vCPUs (AMD EPYC).", "melt and quench of the insulator on the channel with PET-MAD, 10 runs (270 atoms): 1,040 to 2,399 s each on 16 vCPUs (AMD EPYC, Intel Xeon).", "r²SCAN relaxation of the stack in our DFT code, 10 runs (366 atoms): 287 to 881 s each on 16 vCPUs (AMD EPYC, Intel Xeon)."]}